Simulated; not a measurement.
{"series": "Core levels after adsorption of compounds of Al on AlN(0001), with NH₂ on three in four of the top Al atoms and NH₃ on the rest", "what_changes": "the ligands", "about": "These values are gathered from the members' own records, and the series may have further members that aren't given here. A pair of members is compared in the methods that have both. The methods disagree on it if two put it in opposite orders, each by more than any stated margin, and it's otherwise too close to tell if one is within that margin. Signs are counted likewise. A percentage is null where the mean size is within the margin. Agreement between methods doesn't show that they're right.", "quantities": [{"quantity": "Al 2p3/2 binding energy from the clean face's vacuum level, in eV", "methods_and_checks": ["Plane-wave PAW DFT in VASP 6.6.1, as the difference of total energies with and without a core hole, corrected on a surface for the hole's periodic images. Each functional takes the same structure, which r²SCAN+rVV10 in our DFT code relaxed, mostly from a learned potential's proposal. Each element's binding energies are tied to one measured line, so the functionals' agreement on their size shows little, and it's their changes between members that test them. The runs have a frozen core, and on our test molecules r²SCAN's 2p shifts of Al, Si, P and S were on average 6 to 7% larger than all-electron PySCF's, by up to 0.6 eV, and some metals' were off by as large a share or more. A small shift whose initial- and final-state parts nearly cancel can be off by a larger one. A member with unlike atoms of an element gives the sort that its note names. Unless the quantity names an element, that atom can be of another element from one member to the next, as the one that binds comes first. Outside metals each face has its own zero, its vacuum level, so a change of binding energy between faces includes that of their potentials, and spectra wouldn't show it as it stands. Members can differ in their site and coverage, and their own records have the known errors."], "members": [{"member": "AlCl3", "note": "2p3/2 of Al in AlCl3, bonded to 3 Cl, and to 3 N of the surface; its own record has a doubt; its sort is unchecked against measurements", "r²SCAN": 77.63, "HSE06": 77.54, "PBEsol": 77.39}, {"member": "AlMe2Cl", "note": "2p3/2 of Al in AlMe2Cl, bonded to 2 C and Cl, and to N of the surface; its own record has a doubt; its sort is unchecked against measurements", "r²SCAN": 77.09, "HSE06": 77.02, "PBEsol": 76.99}, {"member": "AlMe3", "note": "2p3/2 of Al in AlMe3, bonded to 3 C, and to N of the surface; its own record has a doubt; its sort is unchecked against measurements", "r²SCAN": 76.28, "HSE06": 76.21, "PBEsol": 76.22}, {"member": "AlMe2(OiPr)", "note": "2p3/2 of Al in AlMe2(OiPr), bonded to O and 2 C, and to N of the surface; its own record has a doubt; its sort is unchecked against measurements", "r²SCAN": 76.72, "HSE06": 76.65, "PBEsol": 76.63}, {"member": "AlEt3", "note": "2p3/2 of Al in AlEt3, bonded to 3 C, and to N of the surface; its own record has a doubt; its sort is unchecked against measurements", "r²SCAN": 76.12, "HSE06": 76.06, "PBEsol": 76.06}], "agreement": {"margin": 0.1, "all methods": {"on_each_member's_sign": {"agree": 5, "disagree": 0}, "on_each_pair's_order": {"agree": 10, "disagree": 0}}, "HSE06 against r²SCAN": {"on_each_member's_sign": {"agree": 5, "disagree": 0}, "on_each_pair's_order": {"agree": 10, "disagree": 0}, "mean_difference": -0.072, "mean_absolute_difference_as_percent_of_the_mean_size": 0.1, "mean_absolute_difference_in_changes_between_members_as_percent_of_their_mean_size": 1.6}, "PBEsol against r²SCAN": {"on_each_member's_sign": {"agree": 5, "disagree": 0}, "on_each_pair's_order": {"agree": 10, "disagree": 0}, "mean_difference": -0.11, "mean_absolute_difference_as_percent_of_the_mean_size": 0.1, "mean_absolute_difference_in_changes_between_members_as_percent_of_their_mean_size": 10.4}}}, {"quantity": "shift of the named atom's line from the free molecule's, in eV", "methods_and_checks": ["Plane-wave PAW DFT in VASP 6.6.1, as the difference of total energies with and without a core hole, corrected on a surface for the hole's periodic images. Each functional takes the same structure, which r²SCAN+rVV10 in our DFT code relaxed, mostly from a learned potential's proposal. Each element's binding energies are tied to one measured line, so the functionals' agreement on their size shows little, and it's their changes between members that test them. The runs have a frozen core, and on our test molecules r²SCAN's 2p shifts of Al, Si, P and S were on average 6 to 7% larger than all-electron PySCF's, by up to 0.6 eV, and some metals' were off by as large a share or more. A small shift whose initial- and final-state parts nearly cancel can be off by a larger one. A member with unlike atoms of an element gives the sort that its note names. Unless the quantity names an element, that atom can be of another element from one member to the next, as the one that binds comes first. Outside metals each face has its own zero, its vacuum level, so a change of binding energy between faces includes that of their potentials, and spectra wouldn't show it as it stands. Members can differ in their site and coverage, and their own records have the known errors."], "members": [{"member": "AlCl3", "note": "2p3/2 of Al in AlCl3, bonded to 3 Cl, and to 3 N of the surface; counted from free AlCl3's Al bonded to 3 Cl; its own record has a doubt; its sort is unchecked against measurements", "r²SCAN": -5.01, "HSE06": -5.1, "PBEsol": -5.02}, {"member": "AlMe2Cl", "note": "2p3/2 of Al in AlMe2Cl, bonded to 2 C and Cl, and to N of the surface; counted from free AlMe2Cl's Al bonded to 2 C and Cl; its own record has a doubt; its sort is unchecked against measurements", "r²SCAN": -3.37, "HSE06": -3.41, "PBEsol": -3.38}, {"member": "AlMe3", "note": "2p3/2 of Al in AlMe3, bonded to 3 C, and to N of the surface; counted from free AlMe3's Al bonded to 3 C; its own record has a doubt; its sort is unchecked against measurements", "r²SCAN": -3.06, "HSE06": -3.09, "PBEsol": -3.1}, {"member": "AlMe2(OiPr)", "note": "2p3/2 of Al in AlMe2(OiPr), bonded to O and 2 C, and to N of the surface; counted from free AlMe2(OiPr)'s Al bonded to O and 2 C; its own record has a doubt; its sort is unchecked against measurements", "r²SCAN": -2.72, "HSE06": -2.78, "PBEsol": -2.74}, {"member": "AlEt3", "note": "2p3/2 of Al in AlEt3, bonded to 3 C, and to N of the surface; counted from free AlEt3's Al bonded to 3 C; its own record has a doubt; its sort is unchecked against measurements", "r²SCAN": -2.78, "HSE06": -2.81, "PBEsol": -2.81}], "agreement": {"margin": 0.1, "all methods": {"on_each_member's_sign": {"agree": 5, "disagree": 0}, "on_each_pair's_order": {"agree": 9, "disagree": 0, "too_close_to_tell": 1}}, "HSE06 against r²SCAN": {"on_each_member's_sign": {"agree": 5, "disagree": 0}, "on_each_pair's_order": {"agree": 9, "disagree": 0, "too_close_to_tell": 1}, "mean_difference": -0.05, "mean_absolute_difference_as_percent_of_the_mean_size": 1.5, "mean_absolute_difference_in_changes_between_members_as_percent_of_their_mean_size": 2.9}, "PBEsol against r²SCAN": {"on_each_member's_sign": {"agree": 5, "disagree": 0}, "on_each_pair's_order": {"agree": 9, "disagree": 0, "too_close_to_tell": 1}, "mean_difference": -0.022, "mean_absolute_difference_as_percent_of_the_mean_size": 0.6, "mean_absolute_difference_in_changes_between_members_as_percent_of_their_mean_size": 1.5}}}, {"quantity": "Cl 2p3/2 binding energy from the clean face's vacuum level, in eV", "methods_and_checks": ["Plane-wave PAW DFT in VASP 6.6.1, as the difference of total energies with and without a core hole, corrected on a surface for the hole's periodic images. Each functional takes the same structure, which r²SCAN+rVV10 in our DFT code relaxed, mostly from a learned potential's proposal. Each element's binding energies are tied to one measured line, so the functionals' agreement on their size shows little, and it's their changes between members that test them. The runs have a frozen core, and on our test molecules r²SCAN's 2p shifts of Al, Si, P and S were on average 6 to 7% larger than all-electron PySCF's, by up to 0.6 eV, and some metals' were off by as large a share or more. A small shift whose initial- and final-state parts nearly cancel can be off by a larger one. A member with unlike atoms of an element gives the sort that its note names. Unless the quantity names an element, that atom can be of another element from one member to the next, as the one that binds comes first. Outside metals each face has its own zero, its vacuum level, so a change of binding energy between faces includes that of their potentials, and spectra wouldn't show it as it stands. Members can differ in their site and coverage, and their own records have the known errors."], "members": [{"member": "AlCl3", "note": "2p3/2 of Cl in AlCl3, bonded to Al; its own record has a doubt; its sort is unchecked against measurements", "r²SCAN": 201.35, "HSE06": 201.29, "PBEsol": 201.48}, {"member": "AlMe2Cl", "note": "2p3/2 of Cl in AlMe2Cl, bonded to Al; its own record has a doubt; its sort is unchecked against measurements", "r²SCAN": 202.45, "HSE06": 202.41, "PBEsol": 202.49}], "agreement": {"margin": 0.1, "all methods": {"on_each_member's_sign": {"agree": 2, "disagree": 0}, "on_each_pair's_order": {"agree": 1, "disagree": 0}}, "HSE06 against r²SCAN": {"on_each_member's_sign": {"agree": 2, "disagree": 0}, "on_each_pair's_order": {"agree": 1, "disagree": 0}, "mean_difference": -0.05, "mean_absolute_difference_as_percent_of_the_mean_size": 0.0, "mean_absolute_difference_in_changes_between_members_as_percent_of_their_mean_size": 1.8}, "PBEsol against r²SCAN": {"on_each_member's_sign": {"agree": 2, "disagree": 0}, "on_each_pair's_order": {"agree": 1, "disagree": 0}, "mean_difference": 0.085, "mean_absolute_difference_as_percent_of_the_mean_size": 0.0, "mean_absolute_difference_in_changes_between_members_as_percent_of_their_mean_size": 8.2}}}, {"quantity": "shift from the substrate's own line, of a surface atom that the species has changed, in eV", "methods_and_checks": ["Plane-wave PAW DFT in VASP 6.6.1, as the difference of total energies with and without a core hole, corrected on a surface for the hole's periodic images. Each functional takes the same structure, which r²SCAN+rVV10 in our DFT code relaxed, mostly from a learned potential's proposal. Each element's binding energies are tied to one measured line, so the functionals' agreement on their size shows little, and it's their changes between members that test them. The runs have a frozen core, and on our test molecules r²SCAN's 2p shifts of Al, Si, P and S were on average 6 to 7% larger than all-electron PySCF's, by up to 0.6 eV, and some metals' were off by as large a share or more. A small shift whose initial- and final-state parts nearly cancel can be off by a larger one. A member with unlike atoms of an element gives the sort that its note names. Unless the quantity names an element, that atom can be of another element from one member to the next, as the one that binds comes first. Outside metals each face has its own zero, its vacuum level, so a change of binding energy between faces includes that of their potentials, and spectra wouldn't show it as it stands. Members can differ in their site and coverage, and their own records have the known errors."], "members": [{"member": "AlCl3", "note": "1s of surface N bonded to 2 H and Al, and to Al of the species; its own record has a doubt; its sort is unchecked against measurements. Its polar slab has a field that, by a PBEsol test of one ending, lowers the top's lines against the substrate's own by roughly 0.55 eV, which can be most of a shift.", "r²SCAN": 1.25, "HSE06": 1.19, "PBEsol": 1.11}, {"member": "AlMe2Cl", "note": "1s of surface N bonded to 2 H and Al, and to Al of the species; its own record has a doubt; its sort is unchecked against measurements. Its polar slab has a field that, by a PBEsol test of one ending, lowers the top's lines against the substrate's own by roughly 0.55 eV, which can be most of a shift.", "r²SCAN": 1.36, "HSE06": 1.32, "PBEsol": 1.2}, {"member": "AlMe3", "note": "1s of surface N bonded to 2 H and Al, and to Al of the species; its own record has a doubt; its sort is unchecked against measurements. Its polar slab has a field that, by a PBEsol test of one ending, lowers the top's lines against the substrate's own by roughly 0.55 eV, which can be most of a shift.", "r²SCAN": 1.26, "HSE06": 1.21, "PBEsol": 1.11}, {"member": "AlMe2(OiPr)", "note": "1s of surface N bonded to 2 H and Al, and to Al of the species; its own record has a doubt; its sort is unchecked against measurements. Its polar slab has a field that, by a PBEsol test of one ending, lowers the top's lines against the substrate's own by roughly 0.55 eV, which can be most of a shift.", "r²SCAN": 1.31, "HSE06": 1.27, "PBEsol": 1.15}, {"member": "AlEt3", "note": "1s of surface N bonded to 2 H and Al, and to Al of the species; its own record has a doubt; its sort is unchecked against measurements. Its polar slab has a field that, by a PBEsol test of one ending, lowers the top's lines against the substrate's own by roughly 0.55 eV, which can be most of a shift.", "r²SCAN": 1.22, "HSE06": 1.17, "PBEsol": 1.06}], "agreement": {"margin": 0.1, "all methods": {"on_each_member's_sign": {"agree": 5, "disagree": 0}, "on_each_pair's_order": {"agree": 1, "disagree": 0, "too_close_to_tell": 9}}, "HSE06 against r²SCAN": {"on_each_member's_sign": {"agree": 5, "disagree": 0}, "on_each_pair's_order": {"agree": 2, "disagree": 0, "too_close_to_tell": 8}, "mean_difference": -0.048, "mean_absolute_difference_as_percent_of_the_mean_size": 3.8, "mean_absolute_difference_in_changes_between_members_as_percent_of_their_mean_size": null}, "PBEsol against r²SCAN": {"on_each_member's_sign": {"agree": 5, "disagree": 0}, "on_each_pair's_order": {"agree": 1, "disagree": 0, "too_close_to_tell": 9}, "mean_difference": -0.154, "mean_absolute_difference_as_percent_of_the_mean_size": 12.0, "mean_absolute_difference_in_changes_between_members_as_percent_of_their_mean_size": null}}}, {"quantity": "C 1s binding energy from the clean face's vacuum level, in eV", "methods_and_checks": ["Plane-wave PAW DFT in VASP 6.6.1, as the difference of total energies with and without a core hole, corrected on a surface for the hole's periodic images. Each functional takes the same structure, which r²SCAN+rVV10 in our DFT code relaxed, mostly from a learned potential's proposal. Each element's binding energies are tied to one measured line, so the functionals' agreement on their size shows little, and it's their changes between members that test them. The runs have a frozen core, and on our test molecules r²SCAN's 2p shifts of Al, Si, P and S were on average 6 to 7% larger than all-electron PySCF's, by up to 0.6 eV, and some metals' were off by as large a share or more. A small shift whose initial- and final-state parts nearly cancel can be off by a larger one. A member with unlike atoms of an element gives the sort that its note names. Unless the quantity names an element, that atom can be of another element from one member to the next, as the one that binds comes first. Outside metals each face has its own zero, its vacuum level, so a change of binding energy between faces includes that of their potentials, and spectra wouldn't show it as it stands. Members can differ in their site and coverage, and their own records have the known errors."], "members": [{"member": "AlMe2Cl", "note": "1s of C in AlMe2Cl, bonded to 3 H and Al; its own record has a doubt; its sort is unchecked against measurements", "r²SCAN": 287.07, "HSE06": 287.09, "PBEsol": 287.19}, {"member": "AlMe3", "note": "1s of C in AlMe3, bonded to 3 H and Al; its own record has a doubt; its sort is unchecked against measurements", "r²SCAN": 287.02, "HSE06": 287.03, "PBEsol": 287.12}, {"member": "AlMe2(OiPr)", "note": "1s of C in AlMe2(OiPr), bonded to 3 H and Al; its own record has a doubt; its sort is unchecked against measurements", "r²SCAN": 287.23, "HSE06": 287.26, "PBEsol": 287.32}, {"member": "AlEt3", "note": "1s of C in AlEt3, bonded to 2 H, C and Al; its own record has a doubt; its sort is unchecked against measurements", "r²SCAN": 287.05, "HSE06": 287.08, "PBEsol": 287.19}], "agreement": {"margin": 0.1, "all methods": {"on_each_member's_sign": {"agree": 4, "disagree": 0}, "on_each_pair's_order": {"agree": 3, "disagree": 0, "too_close_to_tell": 3}}, "HSE06 against r²SCAN": {"on_each_member's_sign": {"agree": 4, "disagree": 0}, "on_each_pair's_order": {"agree": 3, "disagree": 0, "too_close_to_tell": 3}, "mean_difference": 0.0225, "mean_absolute_difference_as_percent_of_the_mean_size": 0.0, "mean_absolute_difference_in_changes_between_members_as_percent_of_their_mean_size": 10.8}, "PBEsol against r²SCAN": {"on_each_member's_sign": {"agree": 4, "disagree": 0}, "on_each_pair's_order": {"agree": 3, "disagree": 0, "too_close_to_tell": 3}, "mean_difference": 0.112, "mean_absolute_difference_as_percent_of_the_mean_size": 0.0, "mean_absolute_difference_in_changes_between_members_as_percent_of_their_mean_size": 26.2}}}]}